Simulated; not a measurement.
{"formula": "Hg2CdS3", "space_group": "Cc", "property": "Seebeck coefficient against doping and temperature", "of": {"carriers": "holes"}, "method": {"name": "Boltzmann equation at a constant relaxation time, on r²SCAN's bands with spin–orbit coupling and without rVV10", "program": "The DFT code and BoltzTraP2 26.3.1", "known_error": "In our tests on 18 doped crystals with gaps under 1 eV in r²SCAN, it missed 76 measured coefficients by 24 μV/K in the median, and nine in ten by under 100."}, "notes": ["BoltzTraP2 interpolated the bands from 414 k-points that symmetry leaves distinct, and misses further points near the edges by about 2 meV.", "The undoped values hang on the gap, and the coefficient above all on the assumption that electrons and holes have the same relaxation time. At 300 K they hold only for a perfect crystal, since a real one's defects can outnumber so few carriers.", "Each mass is that of one parabolic band with as many holes and the same conductivity or Seebeck coefficient. Those are of the holes alone, and count the undoped crystal's own among them.", "The values without an axis are for grains of all orientations side by side. In so low a symmetry the axes are the conductivity's principal ones, which are found anew at each doping and temperature.", "While one sign of carrier conducts, the coefficient depends on how the relaxation time changes with energy, and not on its length. The second set of values has scattering in proportion to the density of states, which in doped crystals missed measurements by more, nearly always falling short, and sometimes had the wrong sign.", "The highest power factor is sought among the dopings of 10¹⁷ to 10²¹ per cm³ that give the coefficient the carriers' own sign, and leave the Fermi level within 0.5 eV of the gap.", "Doping only moves the Fermi level in the static crystal's bands, which is crude at 10²¹ per cm³. Phonon drag and polarons are left out, and whether the crystal can be so doped or so heated isn't calculated."], "caution": "Some of these results are doubtful; see the notes after them.", "structure": {"cell": {"a": 7.2, "b": 12.468, "c": 7.207, "beta": 109.52}, "sites": [["Hg", "4a", 0.0004, 0.0831, -0.0008], ["Hg", "4a", 0, 0.2507, 0.5], ["Cd", "4a", 0.4993, 0.0834, 0.4988], ["S", "4a", 0.3727, 0.4163, 0.1234], ["S", "4a", 0.3766, 0.0818, 0.1264], ["S", "4a", 0.3762, 0.249, 0.624]], "relaxed_in": "r²SCAN+rVV10", "starting_structure": "a calculated one from the Alexandria database"}, "values": {"net_doping_per_cm3": [1e+18, 1e+19, 1e+20, 1e+21], "seebeck_coefficient_microvolt_per_K": {"300 K": [566, 372, 192, 58], "600 K": [13, 445, 275, 105], "900 K": [-111, 186, 317, 140]}, "seebeck_coefficient_with_scattering_by_density_of_states_microvolt_per_K": {"300 K": [371, 243, 127, 37], "600 K": [-290, -270, 182, 70], "900 K": [-152, -225, -83, 93]}, "seebeck_coefficient_by_axis_microvolt_per_K": {"best conducting": {"300 K": [564, 370, 191, 58], "600 K": [14, 444, 275, 106], "900 K": [-110, 187, 318, 144]}, "second": {"300 K": [566, 372, 193, 58], "600 K": [12, 445, 276, 106], "900 K": [-110, 187, 317, 138]}, "third": {"300 K": [567, 373, 193, 58], "600 K": [12, 445, 275, 104], "900 K": [-112, 184, 315, 137]}}, "conductivity_over_relaxation_time_1e18_per_ohm_m_s": {"300 K": [0.032, 0.32, 3.3, 33], "600 K": [0.11, 0.34, 3.3, 33], "900 K": [0.72, 0.58, 3.3, 31]}, "conductivity_over_relaxation_time_by_axis_1e18_per_ohm_m_s": {"best conducting": {"300 K": [0.033, 0.33, 3.3, 34], "600 K": [0.11, 0.34, 3.3, 33], "900 K": [0.73, 0.58, 3.3, 32]}, "second": {"300 K": [0.032, 0.32, 3.3, 33], "600 K": [0.1, 0.34, 3.3, 33], "900 K": [0.72, 0.58, 3.3, 31]}, "third": {"300 K": [0.031, 0.31, 3.2, 33], "600 K": [0.1, 0.33, 3.3, 32], "900 K": [0.72, 0.57, 3.2, 31]}}, "undoped_seebeck_coefficient_microvolt_per_K": {"300 K": -459, "600 K": -206, "900 K": -132}, "undoped_seebeck_coefficient_with_scattering_by_density_of_states_microvolt_per_K": {"300 K": -499, "600 K": -221, "900 K": -140}, "undoped_seebeck_coefficient_by_axis_microvolt_per_K": {"best conducting": {"300 K": -458, "600 K": -206, "900 K": -132}, "second": {"300 K": -460, "600 K": -206, "900 K": -131}, "third": {"300 K": -460, "600 K": -207, "900 K": -133}}, "undoped_conductivity_over_relaxation_time_1e18_per_ohm_m_s": {"300 K": 0.0025, "600 K": 0.17, "900 K": 0.8}, "undoped_conductivity_over_relaxation_time_by_axis_1e18_per_ohm_m_s": {"best conducting": {"300 K": 0.0025, "600 K": 0.17, "900 K": 0.81}, "second": {"300 K": 0.0025, "600 K": 0.17, "900 K": 0.8}, "third": {"300 K": 0.0025, "600 K": 0.17, "900 K": 0.8}}, "undoped_carriers_of_each_sign_per_cm3": {"300 K": 5300000000000000.0, "600 K": 4.6e+17, "900 K": 2.8e+18}, "fermi_level_below_the_valence_band_top_eV": {"300 K": [-0.08, -0.02, 0.05, 0.21], "600 K": [-0.23, -0.12, 0.0, 0.2], "900 K": [-0.33, -0.24, -0.06, 0.18]}, "conductivity_mass_in_electron_masses": {"300 K": [0.88, 0.88, 0.86, 0.85], "600 K": [0.86, 0.86, 0.85, 0.86], "900 K": [0.87, 0.87, 0.87, 0.9]}, "seebeck_mass_in_electron_masses": {"300 K": [1.8, 1.8, 1.9, 2.0], "600 K": [1.9, 1.9, 1.9, 1.9], "900 K": [1.9, 1.9, 1.9, 1.8]}, "highest_power_factor_over_relaxation_time_1e10_W_per_m_K2_s": {"300 K": 14, "600 K": 38, "900 K": 61}, "doping_at_that_power_factor_per_cm3": {"300 K": 3e+20, "600 K": 6e+20, "900 K": 8e+20}, "seebeck_coefficient_at_that_power_factor_microvolt_per_K": {"300 K": 126, "600 K": 137, "900 K": 154}, "gap_of_these_bands_eV": 0.33}, "ground_state": {"method": "r²SCAN+rVV10", "program": "dft", "energy_above_hull_meV_per_atom": 32, "magnetic_order": "none"}, "notes_on_the_results": {"notes": ["The undoped crystal's own electrons and holes change the coefficient by 10 μV/K or more up to 10¹⁹ per cm³ at 600 K and up to 10¹⁹ at 900 K, and the second set's often at heavier doping and lower temperature too. Those values, of which some even have their sign reversed, hang on the gap, and on giving electrons and holes the same relaxation time. r²SCAN usually makes a gap too narrow. HSE06 gives these bands a gap of 0.94 eV.", "The bands have a gap of 0.33 eV, against a gap of 0.37 eV without spin–orbit coupling.", "Within 0.3 eV of their top, the valence bands have maxima at Γ (one valley) and at Γ (one valley, shared by 2 bands, 0.06 eV lower).", "The remaining notes are on the crystal's structure and ground state.", "In r²SCAN+rVV10, a gap as narrow as this crystal's is often half the real one, or less."]}, "run_times": {"this_property": ["r²SCAN single point, 2 runs (12 atoms): 30 s (32 k-points) and 79 s (135 k-points) on 4 vCPUs (Intel Xeon).", "r²SCAN single point with band energies (12 atoms, 84 k-points, bands at 150 k-points): 23 s on 16 vCPUs (AMD EPYC).", "r²SCAN single point with band energies (12 atoms, 84 k-points, bands at 5 k-points): 57 s on 4 vCPUs (Intel Xeon).", "r²SCAN+SOC single point with band energies, 4 runs (12 atoms, 4×4×4 k-mesh): from 41 s (bands at 46 k-points) to 2.2 min (bands at 158 k-points) on 16 vCPUs, summing to 6.3 min.", "BoltzTraP2, band interpolation and Boltzmann transport (12 atoms, 14 bands, 414 irreducible k-points): 20 s on 4 vCPUs (Intel Xeon).", "BoltzTraP2, band interpolation and search for valleys (12 atoms, 14 bands, 414 irreducible k-points): 14 s on 4 vCPUs (Intel Xeon).", "Together these used 2.0 vCPU-hours."]}}